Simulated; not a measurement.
{"formula": "TlAg(CO3)2", "space_group": "R-3", "property": "orbital make-up of the electronic states", "method": {"name": "r²SCAN, with Löwdin's projections of the states", "program": "our DFT code", "known_error": "In our tests on 61 crystals, our DFT code and VASP agreed within 0.05 eV on a centre and 1 point on a share nine times in ten, but another choice of orbitals often changes a share by 10 to 60% of itself, and typically moves a centre by 0.1 eV, or by 0.3 for an early metal's d and 0.7 for a metal's p."}, "notes": ["Our DFT code projects the states on free atoms' orbitals, made orthogonal by Löwdin's method, and our own script averages over energy, so counts and shares are approximate.", "A shell's centre is the mean energy of the middle 80% of its filled states, over all its element's atoms, and its marks are the means around their 10% and 90% points. Its count includes its share of the bonds, so a formally empty shell has one too.", "What a shell has below the lowest energy that is counted, as in the 2s bands of N, O and F, is left out, so its count can be short.", "Energies are from the valence-band top, and states are counted down to −12 eV, or −17 for Tl 6s. A shell may have gaps between its marks, so its centre is a mean and needn't be a level. Weight in a distant band can pull a mark far out, and the centre too.", "The shares of the highest filled and the lowest empty state are means over any states that are degenerate with them. Those within 0.3 eV can differ, since a flatter band nearby can outweigh that state.", "The rest of the states lies in shells that aren't named, such as most elements' outer s, or in no orbital, as between the atoms. Most metals' empty p shells aren't projected on, so their neighbours' counts and shares take in part of that weight.", "These states are calculated without spin–orbit coupling, which would split Tl 6p.", "The remaining notes are on the crystal's structure and ground state.", "r²SCAN puts Cu's and Ag's filled d levels too high, so such a compound's gap is typically 0.8 to 1.5 eV too narrow, and can close."], "values": {"filled_shells": {"Tl 6s": {"electrons_per_atom": 0.8, "centre_eV": -6.95, "lower_mark_eV": -10.0, "upper_mark_eV": -2.4}, "Tl 6p": {"electrons_per_atom": 0.8, "centre_eV": -6.17, "lower_mark_eV": -9.3, "upper_mark_eV": -2.8}, "Ag 4d": {"electrons_per_atom": 9.9, "centre_eV": -1.07, "lower_mark_eV": -2.7, "upper_mark_eV": -0.1}, "C 2p": {"electrons_per_atom": 1.4, "centre_eV": -6.95, "lower_mark_eV": -8.3, "upper_mark_eV": -5.3}, "O 2p": {"electrons_per_atom": 4.7, "centre_eV": -4.31, "lower_mark_eV": -8.5, "upper_mark_eV": -1.5}}, "shares_within_0.3_eV_of_the_valence_band_top_percent": {"Ag 4d": 66, "O 2p": 30, "C 2p": 1, "Tl 6s": 1, "the rest": 3}, "shares_within_0.3_eV_of_the_conduction_band_bottom_percent": {"Tl 6s": 44, "O 2p": 29, "C 2p": 5, "Tl 6p": 1, "the rest": 21}, "shares_of_the_highest_filled_state_percent": {"Ag 4d": 51, "O 2p": 46, "C 2p": 1, "the rest": 2}, "shares_of_the_lowest_empty_state_percent": {"Tl 6s": 42, "O 2p": 26, "C 2p": 2, "the rest": 30}}, "structure": {"cell": {"a": 4.984, "c": 17.207}, "sites": [["Tl", "3a", 0, 0, 0], ["Ag", "3b", 0, 0, 0.5], ["C", "6c", 0, 0, 0.2593], ["O", "18f", 0.0011, 0.2586, 0.7416]], "relaxed_in": "r²SCAN", "starting_structure": "a calculated one from the Alexandria database"}, "ground_state": {"method": "r²SCAN", "program": "our DFT code", "energy_above_hull_meV_per_atom": 0, "magnetic_order": "none"}, "run_times": {"this_property": ["Our DFT code, r²SCAN single point with density of states (10 atoms, 6×6×6 k-mesh, 13×13×13 k-mesh for the density of states): 19 s on 16 vCPUs (Intel Xeon)."]}}